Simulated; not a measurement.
{"formula": "Y8C3O2", "space_group": "C2/m", "property": "relaxed structure and formation energy", "method": {"name": "r²SCAN", "program": "dft", "known_error": "On alloys and other crystals with few anions or none in our tests, it missed measured formation enthalpies by 0.05 eV per atom and volumes by 1.5% on average. Its competing phases and elements may have used any of our builds. Put on one zero, their energies agreed within 0.13 meV per atom in nine of ten, but about one magnetic run in fifty ended in another state."}, "notes": ["A learned potential took the relaxation's first steps, and DFT finished it. No distortion of lower symmetry was looked for, except any that an order of spins or orbitals brings, so the crystal may be unstable against one.", "The hull is built from a list of measured and predicted phases of these elements, in the same method. Most of those were relaxed by a learned potential and then loosely by DFT, which in a few left the potential's cell as it was.", "In our tests the cohesive energies of 22 transition metals missed by 0.4 eV per atom on average, and a compound carries its elements' errors in proportion.", "The states at the Fermi level are averaged over about 0.1 eV.", "A label such as Y1 counts that element's sites, in the structure's order.", "The formation energy is relative to hcp Y (ferromagnetic in r²SCAN, unlike the real metal; the moments lower that metal by about 40 meV per Y atom), graphite and O₂ molecules.", "Our list of phases has no other structure of this formula, so none was compared."], "structure": {"cell": {"a": 12.26, "b": 7.145, "c": 6.229, "beta": 109.34}, "sites": [["Y", "4i", 0.1187, 0, 0.7421], ["Y", "4i", 0.3778, 0, 0.2757], ["Y", "8j", 0.1221, 0.2382, 0.2593], ["C", "2a", 0, 0, 0], ["C", "4h", 0, 0.2543, 0.5], ["O", "4i", 0.2476, 0, 0.4864]], "relaxed_in": "r²SCAN", "before_relaxation": {"source": "a calculated one from the Alexandria database", "space_group": "C2/m", "cell": {"a": 12.312, "b": 7.156, "c": 6.239, "beta": 109.33}, "sites": [["Y", "4i", 0.1184, 0, 0.7425], ["Y", "4i", 0.3782, 0, 0.2739], ["Y", "8j", 0.1219, 0.2388, 0.2591], ["C", "2a", 0, 0, 0], ["C", "4h", 0, 0.2543, 0.5], ["O", "4i", 0.2478, 0, 0.4865]]}}, "values": {"formation_energy_eV_per_atom": -1.266, "energy_above_hull_meV_per_atom": 34, "cohesive_energy_eV_per_atom": 6.0, "band_gap_eV": 0.0, "states_at_fermi_level_per_eV_per_atom": 0.48, "unenhanced_sommerfeld_coefficient_mJ_per_K2_per_mol_of_atoms": 1.14, "density_g_per_cm3": 5.03, "volume_Å3_per_atom": 19.8, "magnetic_order": "none", "dimensions_of_bonding": 3, "is_polar": false, "nearest_neighbours_Å": {"Y–O": 2.38, "Y–C": 2.43}, "neighbours": {"Y1": "3 C at 2.50 Å, 1 O at 2.59 Å and 12 Y at 3.41 to 3.76 Å", "Y2": "1 O at 2.38 Å, 2 C at 2.43 Å and 9 Y at 3.35 to 3.57 Å", "Y3": "2 O at 2.41 and 2.62 Å, 2 C at 2.45 and 2.48 Å and 12 Y at 3.40 to 3.82 Å", "C1": "6 Y (4 at 2.48 and 2 at 2.50 Å)", "C2": "6 Y (2 at 2.43, 2 at 2.45 and 2 at 2.50 Å)", "O": "6 Y at 2.38 to 2.62 Å"}, "lowest_mixture_of_other_formulas": [{"formula": "Y2CO", "space_group": "C2/c", "share_of_atoms": 0.615, "formation_energy_eV_per_atom": -1.955, "structure_is_from": "Alexandria"}, {"formula": "Y2C", "space_group": "R-3m", "share_of_atoms": 0.231, "formation_energy_eV_per_atom": -0.418, "structure_is_from": "the Materials Project"}, {"formula": "Y", "share_of_atoms": 0.154}], "energy_above_that_mixture_meV_per_atom": 34}, "notes_on_the_results": {"notes": ["Through its 3 C and 1 O, Y1 shares edges with 5 Y, and corners with 10 Y (Y–C/O–Y 90 to 180°). Through its 2 C and 1 O, Y2 shares edges with 3 Y, and corners with 9 Y (Y–O/C–Y 93 to 177°). Through its 2 C and 2 O, Y3 shares edges with 5 Y, and corners with 10 Y (Y–O/C–Y 90 to 180°).", "The relaxed crystal is itself among the listed phases, one from Alexandria.", "No lower state came from starting with parallel or opposed spins. The first, coarse run had moments, which died in the relaxation."]}, "run_times": {"relaxation_and_ground_state": ["The learned potential PET-MAD, first guess at the structure, which DFT may not use (13 atoms): 12 s on 4 vCPUs (AMD EPYC).", "r²SCAN single point, 2 runs (13 atoms): 12 s (135 k-points, light settings) and 25 s (48 k-points, spin-polarised) on 4 vCPUs (AMD EPYC).", "r²SCAN single point, 11 runs (13 atoms): from 10 s to 41 s (both of those: 135 k-points, spin-polarised, light settings) on 16 vCPUs (AMD EPYC), summing to 2.9 min.", "r²SCAN relaxation (13 atoms, 162 k-points, spin-polarised, 5 steps): 29 s on 16 vCPUs (AMD EPYC).", "r²SCAN single point with band energies (13 atoms, 168 k-points, bands at 284 k-points): 19 s on 16 vCPUs (AMD EPYC).", "Together these used 62 vCPU-minutes."]}}